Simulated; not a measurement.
{"formula": "Ta0.222Nb0.778Si2", "space_group": "P6_222", "property": "random alloy", "of": {"alloy": "Ta1-xNbxSi2", "x": 0.778}, "method": {"name": "r²SCAN on a special quasirandom cell of 54 atoms, at 0 K and without the entropy of mixing", "program": "The DFT code, and icet 4.0 for the arrangement", "known_error": "We have no test on such alloys, and in our tests on eight alloys of two metals, the mixing energy missed the measured or fitted one by 17 meV per atom on average, and by 48 in Cu–Au."}, "notes": ["Neither end member was found to have moments, and the cell was calculated without spin.", "The cell holds only 4 Ta atoms, so it is a rough stand-in for a random alloy.", "The formation energy is relative to bcc Nb, bcc Ta and diamond Si."], "structure": {"cell": {"a": 4.791, "c": 6.576}, "sites": [[{"Ta": 0.222, "Nb": 0.778}, "3c", 0.5, 0, 0], ["Si", "6i", 0.1584, 0.3168, 0]], "relaxed_in": "r²SCAN", "starting_structure": "one between the relaxed TaSi2 and NbSi2, both begun in the structure of TaSi2, which is a calculated one from the Materials Project"}, "values": {"mixing_energy_meV_per_atom": -0.7, "interaction_parameter_eV_per_shared_site": -0.012, "formation_energy_eV_per_atom": -0.519, "density_g_per_cm3": 6.43, "volume_Å3_per_atom": 14.52, "volume_above_vegards_law_percent": 0.0}, "ground_state": {"method": "r²SCAN", "program": "dft", "energy_above_hull_meV_per_atom": 0}, "notes_on_the_results": {"notes": ["The mixing energy takes the end members on the cell's own k-points, and would be −0.6 meV per atom with them on their usual meshes. In our tests on small cells of metals, the k-points left errors of up to 4 meV per atom in the mixing energy.", "The structure is the supercell's average, in TaSi2's symmetry, and the atoms lie up to 0.01 Å from its sites. A learned potential took the relaxation's first steps, and DFT finished it."]}, "run_times": {"this_property": ["r²SCAN single point, 6 runs (9 atoms): from 5 s (384 k-points, light settings) to 14 s (648 k-points) on 4 vCPUs (AMD EPYC), summing to 52 s.", "r²SCAN relaxation (9 atoms, 384 k-points, 5 steps): 11 s on 4 vCPUs (AMD EPYC).", "r²SCAN single point with band energies (9 atoms, 384 k-points, bands at 152 k-points): 15 s on 4 vCPUs (AMD EPYC).", "r²SCAN single point with density of states (9 atoms, 180 k-points, 1,440-point k-mesh for the density of states): 8 s on 4 vCPUs (AMD EPYC).", "r²SCAN+SOC single point with density of states (9 atoms, 180 k-points, 1,440-point k-mesh for the density of states): 11 s on 16 vCPUs (AMD EPYC).", "The learned potential PET-MAD, first guess at the structure, which DFT may not use (9 atoms): 12 s on 4 vCPUs (AMD EPYC).", "r²SCAN single point, 6 runs (9 atoms): from 7 s (384 k-points, light settings) to 15 s (384 k-points, spin-polarised, light settings) on 4 vCPUs (AMD EPYC), summing to 67 s.", "r²SCAN single point (54 atoms, 108 k-points): 1.7 min on 16 vCPUs (AMD EPYC).", "r²SCAN relaxation (9 atoms, 384 k-points, 5 steps): 14 s on 4 vCPUs (AMD EPYC).", "r²SCAN relaxation (54 atoms, 60 k-points, 4 steps): 74 s on 16 vCPUs (AMD EPYC).", "r²SCAN single point with band energies (9 atoms, 384 k-points, bands at 152 k-points): 16 s on 4 vCPUs (AMD EPYC).", "The learned potential PET-MAD, relaxations of the shaken end members, with the choice of their supercell (54 atoms): 32 s on 4 vCPUs (AMD EPYC).", "icet and the learned potential PET-MAD, search for a special quasirandom structure, and its relaxation to start DFT from (54 atoms): 32 s on 4 vCPUs (AMD EPYC).", "Together these used 67 vCPU-minutes.", "Of these, the runs added for a random alloy's supercell (methods run: r²SCAN, a learned potential) used 64 vCPU-minutes.", "A calculation may also rest on runs that weren't added for it.", "Its runs, timed or not, include those on its pure end members."]}}